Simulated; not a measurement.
{"formula": "Pt4GaSb", "space_group": "P4/mmm", "property": "orbital make-up of the electronic states", "method": {"name": "r²SCAN, with Löwdin's projections of the states", "program": "our DFT code", "known_error": "In our tests on 61 crystals, our DFT code and VASP agreed within 0.05 eV on a centre and 1 point on a share nine times in ten, but another choice of orbitals often changes a share by 10 to 60% of itself, and typically moves a centre by 0.1 eV, or by 0.3 for an early metal's d and 0.7 for a metal's p."}, "notes": ["Our DFT code projects the states on free atoms' orbitals, made orthogonal by Löwdin's method, and our own script averages over energy, so counts and shares are approximate.", "A shell's centre is the mean energy of the middle 80% of its filled states, over all its element's atoms, and its marks are the means around their 10% and 90% points. Its count includes its share of the bonds, so a formally empty shell has one too.", "Energies are from the Fermi level, and states are counted down to −12 eV, or −17 for Ga 4s, Ga 4p, Sb 5s and Sb 5p. A shell may have gaps between its marks, so its centre is a mean and needn't be a level. Weight in a distant band can pull a mark far out, and the centre too.", "Densities of states are of both spins, and are converged to about 5%, except beside narrow peaks and in dips. Those at the Fermi level are averaged over about 0.1 eV, so beside a steep edge they take in its tail.", "The rest of the states lies in shells that aren't named, such as most elements' outer s, or in no orbital, as between the atoms. Most metals' empty p shells aren't projected on, so their neighbours' counts and shares take in part of that weight.", "These states are calculated without spin–orbit coupling, which would split Pt 5d and Sb 5p."], "values": {"filled_shells": {"Pt 5d": {"electrons_per_atom": 9.0, "centre_eV": -3.35, "lower_mark_eV": -5.7, "upper_mark_eV": -1.5}, "Ga 4s": {"electrons_per_atom": 1.2, "centre_eV": -7.68, "lower_mark_eV": -9.2, "upper_mark_eV": -1.8}, "Ga 4p": {"electrons_per_atom": 2.3, "centre_eV": -4.3, "lower_mark_eV": -6.9, "upper_mark_eV": -0.9}, "Sb 5s": {"electrons_per_atom": 1.6, "centre_eV": -10.54, "lower_mark_eV": -11.9, "upper_mark_eV": -2.7}, "Sb 5p": {"electrons_per_atom": 3.1, "centre_eV": -5.09, "lower_mark_eV": -6.9, "upper_mark_eV": -1.2}}, "states_at_the_fermi_level_per_eV_per_atom": 0.29, "mean_states_per_eV_per_atom_in_ranges_from_the_fermi_level": {"−1.5 to 0 eV": 0.5, "−0.3 to 0 eV": 0.31, "0 to 0.3 eV": 0.27, "0 to 1.5 eV": 0.33}, "shares_at_the_fermi_level_percent": {"Pt 5d": 49, "Sb 5p": 17, "Ga 4p": 13, "Ga 4s": 3, "Sb 5s": 3, "the rest": 14}, "states_at_the_fermi_level_per_eV_per_atom_of_its_element": {"Pt 5d": 0.22, "Ga 4s": 0.057, "Ga 4p": 0.23, "Sb 5s": 0.05, "Sb 5p": 0.3}}, "structure": {"cell": {"a": 3.984, "c": 6.767}, "sites": [["Pt", "4i", 0, 0.5, 0.2331], ["Ga", "1a", 0, 0, 0], ["Sb", "1d", 0.5, 0.5, 0.5]], "relaxed_in": "r²SCAN", "starting_structure": "a calculated one from the Alexandria database"}, "ground_state": {"method": "r²SCAN", "program": "our DFT code", "energy_above_hull_meV_per_atom": 28, "magnetic_order": "none"}, "notes_on_the_results": {"notes": ["Within 1.5 eV of the Fermi level the density of states, per eV and atom and averaged over about 0.1 eV, is highest (0.98) at the lower end of that range. Within 1.5 eV of the Fermi level it is lowest (0.24) at +0.55 eV."]}, "run_times": {"this_property": ["Our DFT code, r²SCAN single point with density of states (6 atoms, 486 k-points, 2,890-point k-mesh for the density of states): 29 s on 4 vCPUs (AMD EPYC)."]}}